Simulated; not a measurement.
{"formula": "Na2Sr3CeS6", "space_group": "C2/m", "property": "orbital make-up of the electronic states", "method": {"name": "r²SCAN+rVV10, with Löwdin's projections of the states", "program": "our DFT code", "known_error": "In our tests on 61 crystals, our DFT code and VASP agreed within 0.05 eV on a centre and 1 point on a share nine times in ten, but another choice of orbitals often changes a share by 10 to 60% of itself, and typically moves a centre by 0.1 eV, or by 0.3 for an early metal's d and 0.7 for a metal's p."}, "notes": ["Our DFT code projects the states on free atoms' orbitals, made orthogonal by Löwdin's method, and our own script averages over energy, so counts and shares are approximate.", "A shell's centre is the mean energy of the middle 80% of its filled states, over all its element's atoms, and its marks are the means around their 10% and 90% points. Its count includes its share of the bonds, so a formally empty shell has one too.", "Energies are from the valence-band top, and states are counted down to −12 eV, or −17 for Ce 5d and S 3p. A shell may have gaps between its marks, so its centre is a mean and needn't be a level. Weight in a distant band can pull a mark far out, and the centre too.", "The shares of the highest filled and the lowest empty state are means over any states that are degenerate with them. Those within 0.3 eV can differ, since a flatter band nearby can outweigh that state.", "The rest of the states lies in shells that aren't named, such as most elements' outer s, or in no orbital, as between the atoms. Most metals' empty p shells aren't projected on, so their neighbours' counts and shares take in part of that weight.", "The empty d shell of Sr is projected on for the shares, and not for the counts.", "The d shells of Sr and Ce are wide enough to take in part of the neighbours' states, so their weight in the filled states can be too high.", "These states are calculated without spin–orbit coupling, which would split Ce 4f.", "The remaining notes are on the crystal's structure and ground state.", "r²SCAN leaves the 4f electron of trivalent Ce at the Fermi level, which can make an insulator a metal. A partly filled 4f shell has several states in r²SCAN, and a calculation can end in one that is up to 0.1 eV per atom above the lowest.", "The gap in r²SCAN+rVV10 is typically 20 to 30% too narrow, by our tests."], "caution": "The crystal's structure or ground state is in some doubt; see the notes after the results.", "values": {"filled_shells": {"Ce 5d": {"electrons_per_atom": 2.1, "centre_eV": null, "lower_mark_eV": null, "upper_mark_eV": -1.0}, "Ce 4f": {"electrons_per_atom": 1.0, "centre_eV": -0.52, "lower_mark_eV": -1.2, "upper_mark_eV": -0.2}, "S 3p": {"electrons_per_atom": 5.1, "centre_eV": -1.0, "lower_mark_eV": -2.0, "upper_mark_eV": -0.3}}, "shares_within_0.3_eV_of_the_valence_band_top_percent": {"S 3p": 88, "Ce 4f": 5, "Sr 4d": 4, "Ce 5d": 1, "the rest": 2}, "shares_within_0.3_eV_of_the_conduction_band_bottom_percent": {"Ce 4f": 96, "S 3p": 3, "Sr 4d": 1}, "shares_of_the_highest_filled_state_percent": {"S 3p": 80, "Ce 4f": 19, "the rest": 1}, "shares_of_the_lowest_empty_state_percent": {"Ce 4f": 99}}, "structure": {"cell": {"a": 7.198, "b": 12.453, "c": 7.111, "beta": 109.54}, "sites": [["Na", "4g", 0, 0.1652, 0], ["Sr", "2c", 0, 0, 0.5], ["Sr", "4h", 0, 0.3279, 0.5], ["Ce", "2b", 0, 0.5, 0], ["S", "4i", 0.2668, 0, 0.2374], ["S", "8j", 0.237, 0.3422, 0.237]], "relaxed_in": "r²SCAN+rVV10", "starting_structure": "a calculated one from the Alexandria database"}, "ground_state": {"method": "r²SCAN+rVV10", "program": "our DFT code", "energy_above_hull_meV_per_atom": 26, "magnetic_order": "none"}, "notes_on_the_results": {"notes": ["Part of Ce 5d lies far down, among the s bands, which pull its lower mark down to −10.8 eV, and can pull its centre too, which comes out at −2.80 eV, so neither is given as a value.", "The remaining notes are on the crystal's structure and ground state.", "Its Ce comes out tetravalent, with no moment, which is doubtful in a compound without N, O, F or Cl: in our tests Ce was trivalent in all 30 such compounds that had a gap and a measured structure, though most of their formulas ask for that. So the real crystal, if it exists, may have moments on Ce, and then a narrower gap or none, whatever the method's usual error."]}, "run_times": {"this_property": ["Our DFT code, r²SCAN+rVV10 single point with density of states, 2 runs (12 atoms, 100 k-points, 900-point k-mesh for the density of states): 23 to 56 s each on 16 vCPUs.", "Of these, the runs added for the analysis of the shells (methods run: r²SCAN+rVV10) used 6.1 vCPU-minutes.", "Of these, the runs added for the analysis of the band edges (methods run: r²SCAN+rVV10) used 15 vCPU-minutes.", "A calculation may also rest on runs that weren't added for it."]}}